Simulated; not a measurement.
{"property": "XPS core-level shifts at a defect", "host": "monoclinic HfO₂", "formula": "HfO2", "space_group": "P2_1/c", "defect": "Y on a site of Hf next to an interstitial Cu", "symbol": "Y_Hf–Cu_i(0)", "charge": 0, "series": ["Core-level shifts of Cu in monoclinic HfO₂", "Core-level shifts of Y in monoclinic HfO₂", "Core-level shifts of the host's atoms around a guest on a site of Hf next to an interstitial Cu in monoclinic HfO₂"], "method": "Every value is calculated by DFT, and not measured, in the plane-wave PAW program VASP 6.6.1. The cell has 144 sites, on a lattice from r²SCAN in our DFT code, with one mean-value k-point, a cutoff of 410 eV, a finer grid for the density than usual and the PAW files Cu, Hf_sv_GW, O and Y_sv. The start is the lowest state of this charge in an earlier search of many sites, shapes and spins, in r²SCAN and HSE06. Its relaxation is in the meta-GGA r²SCAN, as a closed shell. That state's bonds, charges and core levels are used to choose at most three atoms, within 5.5 Å of the defect. On that structure, r²SCAN, the screened hybrid HSE06 and the GGA PBEsol give each one's binding energy as the difference of two total energies (ΔSCF), without and with a whole core hole. Its electron leaves the cell, the valence electrons relax, and the atoms and the other core electrons are held. The hole has no spin, and there is no spin–orbit coupling. Such an energy holds a constant of the PAW file, so only its shift is given, from a reference in the same supercell. Our own code aligns each cell with the perfect one by its far atoms' core levels, and takes out the potential of a charged defect's images, as Kumagai and Oba's point charges (Phys. Rev. B 89, 195205) in the crystal's calculated static permittivity. Bader charges are from critic2, with the smooth valence density summed in the whole density's basins, so they can differ from all-electron ones. The warm-ups start from neutral atoms' density, which in a charged cell draws a harmless warning from VASP's mixer (BRMIX).", "definitions": "A positive shift is to a higher binding energy. It's that between two peaks of one sample, with one Fermi level, in the limit of few defects. A defect that moves the Fermi level also moves all the peaks together, which isn't counted. A charged defect's own potential is counted, with no screening by free carriers or by a nearby defect of the other sign. The initial-state part is from the Kohn–Sham core level in the ground state, and the screening part is the rest, which is negative where the electrons screen the hole better than at the reference. The final state is the one that an SCF with a closed shell reached, and there are no satellites, widths or intensities. Few atoms lie beside a dilute defect, so a shift doesn't show that its peak could be seen. A small v is a vacancy.", "lab_check": "This method missed its lab check, whose mark was a mean miss of 25%. On 36 shifts of a host's atom with one or two known bonds changed, r²SCAN's mean miss was 0.63 eV, or 56% of the measured shifts' mean size (59% in HSE06 and 52% in PBEsol). Of the 34 that were measured at 0.3 eV or more, it gave 33 the right sign and 1 almost no shift, but it gave the smaller shift of Si–H in silicon the wrong sign. All are lines of O, C, Si, Ge or As, so no metal's line was checked, and none was measured at a lone defect in a bulk crystal. They are of the same bond at a surface, at an interface or in a film, where its strain, screening and charge differ. Our shift was too large in 13 of the 14 where our defect was charged (mostly O–H), and too small in 15 of the 22 where it was neutral. On 6 shifts between two forms of a guest, mostly in heavily doped or implanted samples, r²SCAN's mean miss was 2.55 eV (89%), with every sign right. Most of that miss is from two shifts in SiO₂ between forms of opposite charge, which it made about 2.5 times too large.", "known_error": "In our tests in r²SCAN, a cell about twice as large moved 35 shifts at 16 charged defects by a mean 0.02 eV (1.5% of their mean size) and at most 0.08, and 12 shifts at 6 neutral ones by a mean 0.04 eV (6%) and at most 0.15, at a deep defect in silicon. A cutoff of 600 eV with harder PAW files for the light elements moved 20 shifts by a mean 0.01 eV (0.7%). Like atoms' core levels in the perfect cells differ by up to 0.04 eV, and mostly by under 0.01, so a shift of under 0.1 eV means little. Searching 61 defects again, with three times the random moves, found a lower state at 7 of their 183 stable charges (4%).", "lines": [{"line": "Cu 2p", "atom": "Cu1", "which": "the defect's own Cu", "neighbours_in_r²SCAN": "5 O at 1.96 to 2.45 Å and 3 Hf at 2.49 to 2.77 Å", "Bader_charge_in_r²SCAN_e": 0.64, "against": "the line of Cu_Hf(-3) in the same crystal", "shift_eV": {"r²SCAN": 2.81, "HSE06": 2.89, "PBEsol": 2.7}, "agreement_between_methods": "The three methods agree on the sign. They span 0.19 eV, or 7% of their mean size.", "parts_in_r²SCAN_eV": {"initial_state": 3.08, "screening": -0.27}, "alignment_and_images_included_in_r²SCAN_eV": 0.68, "reference_sites_in_r²SCAN": [{"neighbours": "4 O at 1.96 to 2.48 Å", "Bader_charge_e": 0.78}]}, {"line": "Y 3d", "atom": "Y2", "which": "the defect's own Y", "neighbours_in_r²SCAN": "7 O at 2.17 to 2.33 Å", "Bader_charge_in_r²SCAN_e": 2.23, "against": "the line of Y_Hf(-1) in the same crystal", "shift_eV": {"r²SCAN": 0.36, "HSE06": 0.37, "PBEsol": 0.34}, "agreement_between_methods": "The three methods agree on the sign. They span 0.03 eV, or 8% of their mean size.", "parts_in_r²SCAN_eV": {"initial_state": 0.38, "screening": -0.02}, "alignment_and_images_included_in_r²SCAN_eV": 0.27, "reference_sites_in_r²SCAN": [{"neighbours": "7 O at 2.16 to 2.35 Å", "Bader_charge_e": 2.23}]}, {"line": "O 1s", "atom": "O3", "which": "the O whose bonds the defect changes most, or one of several such, which is on or near a site of its own, 2.0 Å from the nearest part of the defect", "neighbours_in_r²SCAN": "1 Cu at 1.96 Å, 2 Hf at 2.11 to 2.12 Å and 1 Y at 2.32 Å", "Bader_charge_in_r²SCAN_e": -1.3, "against": "the line of O on the same kind of site in the perfect crystal", "shift_eV": {"r²SCAN": 0.12, "HSE06": 0.1, "PBEsol": 0.16}, "shift_from_the_mean_line_of_all_its_sites_eV": {"r²SCAN": -0.12, "HSE06": -0.16, "PBEsol": -0.08}, "agreement_between_methods": "The three methods don't settle the sign, as at least one is within 0.1 eV of zero. They span 0.06 eV, or 47% of their mean size.", "parts_in_r²SCAN_eV": {"initial_state": 0.3, "screening": -0.18}, "alignment_and_images_included_in_r²SCAN_eV": 0.04, "reference_sites_in_r²SCAN": [{"share": 0.5, "neighbours": "4 Hf at 2.14 to 2.25 Å", "Bader_charge_e": -1.36, "shift_from_the_mean_eV": 0.24}, {"is_this_atom's": true, "share": 0.5, "neighbours": "3 Hf at 2.04 to 2.14 Å", "Bader_charge_e": -1.3, "shift_from_the_mean_eV": -0.24}]}], "structure_in_r²SCAN": {"shape": "One Cu lies between the sites, with 5 O at 1.96 to 2.45 Å and 3 Hf at 2.49 to 2.77 Å. One Y lies on a 7-fold site of Hf, with 7 O at 2.17 to 2.33 Å. Those two atoms are 3.05 Å apart.", "largest_force_eV_per_Å": 0.03, "triplet_above_the_closed_shell_at_this_structure_and_k_point_eV": 3.61, "nearest_and_most_shifted_atoms": {"columns": "atom, x, y and z (Å from the defect's middle), Bader charge (e), and initial-state shift (eV; Cu 2p, Hf 4f, O 1s and Y 3d) from its own site in the perfect crystal, or for one of the defect's own atoms from its reference", "rows": ["Cu1 -0.867 1.032 -0.718 +0.64 +3.08", "Y2 0.867 -1.032 0.718 +2.23 +0.38", "O3 0.196 -0.452 -1.423 -1.30 +0.30", "O4 -0.391 2.282 -2.167 -1.29 +0.62", "O5 -2.673 0.183 -0.267 -1.35 +0.45", "O6 -0.991 -2.086 0.363 -1.31 -0.28", "O7 -0.401 0.664 1.400 -1.31 -0.05", "O8 1.564 -2.528 2.201 -1.37 -0.23", "O9 2.011 -2.616 -0.520 -1.36 -0.18", "O10 2.516 0.196 -0.357 -1.37 -0.20", "O11 2.017 0.113 2.391 -1.37 -0.21", "O12 -0.924 3.175 0.477 -1.30 +0.10", "Hf13 -2.166 1.695 1.303 +2.58 -0.17", "Hf14 1.430 1.176 -1.974 +2.60 +0.00", "O15 -2.258 0.052 -2.880 -1.37 +0.05", "Hf16 -1.624 -1.508 -1.519 +2.62 -0.06"]}, "references": {"Cu_Hf(-3)": "One Cu lies 0.73 Å from a 7-fold site of Hf, with 4 O at 1.96 to 2.48 Å.", "Y_Hf(-1)": "One Y lies on a 7-fold site of Hf, with 7 O at 2.16 to 2.35 Å."}, "primitive_cell_Å": ["5.1136 0.0000 -0.0068", "0.0000 5.1816 0.0000", "-0.8647 0.0000 5.2237"], "supercell_matrix": [[-1, 2, -1], [1, 2, 1], [2, -1, -1]], "nearest_image_Å": 12.4}, "run_times": ["r²SCAN relaxation in VASP, with core levels and a triplet's single point, 3 runs (144 to 145 atoms): 803 to 3,014 s each on 16 vCPUs (Intel Xeon).", "r²SCAN relaxation of the perfect cell in VASP, with core levels (144 atoms): 401 s on 16 vCPUs (AMD EPYC).", "r²SCAN single point in VASP, and its Bader charges in critic2, 4 runs (144 to 145 atoms): 322 to 543 s each on 16 vCPUs (AMD EPYC, Intel Xeon).", "r²SCAN single points without a core hole and with each, in VASP, from a semilocal warm-up, 4 runs (144 to 145 atoms): 464 to 3,207 s each on 16 vCPUs (AMD EPYC, Intel Xeon).", "HSE06 single point without a core hole, in VASP, from a semilocal warm-up, 4 runs (144 to 145 atoms): 1,545 to 2,199 s each on 16 vCPUs (AMD EPYC, Intel Xeon).", "HSE06 single point with a core hole, in VASP, from a semilocal warm-up, 7 runs (144 to 145 atoms): 1,078 to 2,793 s each on 16 vCPUs (AMD EPYC, Intel Xeon).", "PBEsol single points without a core hole and with each, in VASP, from a semilocal warm-up, 4 runs (144 to 145 atoms): 318 to 2,407 s each on 16 vCPUs (AMD EPYC, Intel Xeon).", "PBEsol single point without a core hole, in VASP, from a semilocal warm-up (144 atoms): 178 s on 16 vCPUs (AMD EPYC)."]}